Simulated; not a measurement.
{"formula": "C6H4S4", "space_group": "P2_1/c", "property": "effective masses", "method": {"name": "r²SCAN+rVV10 without spin–orbit coupling or phonons, as the bare bands' conductivity masses, averaged over each edge's carriers at 300 K", "program": "The DFT code and BoltzTraP2 26.3.1", "known_error": "We have no test on crystals of molecules, whose masses depend strongly on the functional, and whose real carriers often hop as small polarons."}, "notes": ["A carrier's mass is the harmonic mean over directions.", "The distance to the next band is the least at one k-point, among the states within 0.1 eV of the edge."], "caution": "The crystal's structure or ground state is in some doubt; see the notes after the results.", "values": {"electron_mass_mₑ": 1.5, "electron_masses_by_direction_mₑ": {"at 15° from the normal to the ab plane": 0.81, "at 15° from a": 1.3, "along b": 18}, "electron_density_of_states_mass_mₑ": 2.7, "effective_density_of_conduction_states_at_300_K_per_cm3": 1.1e+20, "conduction_bottom_at": "Γ", "distance_to_the_next_conduction_band_eV": 0.03, "hole_mass_mₑ": 2.4, "hole_masses_by_direction_mₑ": {"at 8° from a": 1.7, "along b": 2.1, "at 8° from the normal to the ab plane": 5.2}, "hole_density_of_states_mass_mₑ": 2.3, "effective_density_of_valence_states_at_300_K_per_cm3": 9e+19, "valence_top_at": "Γ", "distance_to_the_next_valence_band_eV": 0.0}, "structure": {"cell": {"a": 13.692, "b": 3.867, "c": 17.972, "beta": 127.54}, "sites": [["C", "4e", 0.0015, 0.0752, 0.4667], ["C", "4e", 0.0553, 0.668, 0.6872], ["C", "4e", 0.0675, 0.1441, 0.8739], ["C", "4e", 0.4211, 0.1683, 0.3053], ["C", "4e", 0.456, 0.6455, 0.1402], ["C", "4e", 0.4962, 0.4244, 0.4644], ["H", "4e", 0.1104, 0.5762, 0.759], ["H", "4e", 0.1256, 0.0338, 0.8582], ["H", "4e", 0.359, 0.0782, 0.2335], ["H", "4e", 0.4045, 0.5368, 0.1622], ["S", "4e", 0.1324, 0.6532, 0.1475], ["S", "4e", 0.1388, 0.2085, 0.4876], ["S", "4e", 0.3552, 0.1567, 0.8544], ["S", "4e", 0.3734, 0.7079, 0.5253]], "relaxed_in": "r²SCAN+rVV10", "starting_structure": "a measured one from the Crystallography Open Database"}, "ground_state": {"method": "r²SCAN+rVV10", "program": "dft", "energy_above_hull_meV_per_atom": 290, "magnetic_order": "none"}, "notes_on_the_results": {"notes": ["The remaining notes are on the crystal's structure and ground state.", "In our tests on crystals of molecules, so narrow a gap in r²SCAN+rVV10 was typically 25 to 40% narrower than HSE06's, which may itself be too narrow."]}, "run_times": {"this_property": ["r²SCAN+rVV10 single point with band energies, 6 runs (56 atoms, 18 k-points): from 17 s (bands at 25 k-points) to 82 s (bands at 320 k-points) on 16 vCPUs (Intel Xeon), summing to 4.7 min.", "BoltzTraP2, band interpolation and Boltzmann transport (56 atoms, 10 bands, 676 irreducible k-points): 16 s on 4 vCPUs (AMD EPYC).", "Together these used 75 vCPU-minutes."]}}